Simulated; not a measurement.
{"formula": "BaAs2O6", "space_group": "C2/c", "property": "Seebeck coefficient against doping and temperature", "of": {"carriers": "electrons"}, "method": {"name": "Boltzmann equation at a constant relaxation time, on HSE06's bands with spin–orbit coupling, as our own script fitted them to its levels and r²SCAN's", "program": "The DFT code and BoltzTraP2 26.3.1", "known_error": "In our only tests with gaps over 1 eV in r²SCAN, on three oxides and TiCoSb, whose gaps reach 2.2 eV, it fell short of all 14 measured coefficients, typically by a third. Our checks add no k-points between the lines that a note describes, so a value can occasionally be off by several times what they show, above all where many bands cross near an edge, as in a supercell."}, "notes": ["Each mass is that of one parabolic band with as many electrons and the same conductivity or Seebeck coefficient.", "The values without an axis are for grains of all orientations side by side. In so low a symmetry the axes are the conductivity's principal ones, which are found anew at each doping and temperature.", "While one sign of carrier conducts, the coefficient depends on how the relaxation time changes with energy, and not on its length. The second set of values has scattering in proportion to the density of states, which in doped crystals missed measurements by more, nearly always falling short, and sometimes had the wrong sign.", "The highest power factor is sought among the dopings of 10¹⁷ to 10²¹ per cm³ that give the coefficient the carriers' own sign, and leave the Fermi level within 0.5 eV of the gap.", "Doping only moves the Fermi level in the static crystal's bands, which is crude at 10²¹ per cm³. Phonon drag and polarons are left out, and whether the crystal can be so doped or so heated isn't calculated.", "The remaining notes are on the crystal's structure and ground state.", "A real form can lie above another if it is made at high pressure or temperature. DFT can also misrank two forms, as r²SCAN puts rutile above anatase, and hcp Co above bcc.", "The gap in r²SCAN is typically 20 to 30% too narrow, by our tests."], "caution": "Some of these results are doubtful; see the notes after them.", "values": {"net_doping_per_cm3": [1e+18, 1e+19, 1e+20, 1e+21], "seebeck_coefficient_microvolt_per_K": {"300 K": [-403, -213, -69, null], "600 K": [-495, -299, -126, null], "900 K": [-549, -352, -168, null]}, "seebeck_coefficient_with_scattering_by_density_of_states_microvolt_per_K": {"300 K": [-356, -169, -41, null], "600 K": [-443, -249, -82, null], "900 K": [-493, -297, -115, null]}, "seebeck_coefficient_by_axis_microvolt_per_K": {"best conducting": {"300 K": [-404, -213, -70, null], "600 K": [-496, -301, -128, null], "900 K": [-553, -356, -174, null]}, "second": {"300 K": [-404, -213, -69, null], "600 K": [-495, -299, -126, null], "900 K": [-548, -351, -166, null]}, "third": {"300 K": [-402, -212, -68, null], "600 K": [-492, -297, -123, null], "900 K": [-544, -348, -163, null]}}, "conductivity_over_relaxation_time_1e18_per_ohm_m_s": {"300 K": [0.056, 0.55, 5.1, null], "600 K": [0.052, 0.52, 4.9, null], "900 K": [0.049, 0.49, 4.6, null]}, "conductivity_over_relaxation_time_by_axis_1e18_per_ohm_m_s": {"best conducting": {"300 K": [0.062, 0.62, 5.7, null], "600 K": [0.059, 0.58, 5.5, null], "900 K": [0.055, 0.55, 5.3, null]}, "second": {"300 K": [0.062, 0.61, 5.7, null], "600 K": [0.059, 0.58, 5.5, null], "900 K": [0.055, 0.54, 5.1, null]}, "third": {"300 K": [0.043, 0.42, 3.8, null], "600 K": [0.04, 0.39, 3.6, null], "900 K": [0.037, 0.36, 3.4, null]}}, "fermi_level_above_the_conduction_band_bottom_eV": {"300 K": [-0.06, 0.01, 0.15, null], "600 K": [-0.17, -0.04, 0.13, null], "900 K": [-0.3, -0.12, 0.1, null]}, "conductivity_mass_in_electron_masses": {"300 K": [0.51, 0.51, 0.56, null], "600 K": [0.54, 0.54, 0.58, null], "900 K": [0.58, 0.58, 0.61, null]}, "seebeck_mass_in_electron_masses": {"300 K": [0.5, 0.5, 0.51, null], "600 K": [0.51, 0.51, 0.52, null], "900 K": [0.51, 0.51, 0.52, null]}, "highest_power_factor_over_relaxation_time_1e10_W_per_m_K2_s": {"300 K": 2.9, "600 K": 7.8, "900 K": 13}, "doping_at_that_power_factor_per_cm3": {"300 K": 3e+19, "600 K": 8e+19, "900 K": 1e+20}, "seebeck_coefficient_at_that_power_factor_microvolt_per_K": {"300 K": -133, "600 K": -138, "900 K": -149}, "gap_of_these_bands_eV": 5.0}, "structure": {"cell": {"a": 7.358, "b": 17.848, "c": 4.991, "beta": 128.47}, "sites": [["Ba", "4e", 0, 0.1442, 0.25], ["As", "4e", 0, 0.5344, 0.25], ["As", "4e", 0, 0.6878, 0.25], ["O", "8f", 0.1443, 0.2678, 0.6459], ["O", "8f", 0.1776, 0.4695, 0.6059], ["O", "8f", 0.1834, 0.3844, 0.0374]], "relaxed_in": "r²SCAN", "starting_structure": "a calculated one from the Materials Project"}, "ground_state": {"method": "r²SCAN", "program": "dft", "energy_above_hull_meV_per_atom": 10, "magnetic_order": "none"}, "notes_on_the_results": {"notes": ["The bands are r²SCAN's, corrected by a fit to HSE06's own levels at 38 k-points. Near the edges the fit misses a point that is left out of it by about 2 meV, on average.", "The bands have a gap of 5.00 eV, against a gap of 3.85 eV in r²SCAN with spin–orbit coupling.", "Within 0.3 eV of their bottom, the conduction bands have minima at Γ (one valley).", "The sums count the calculated bands' states within 1.2 eV of the band edges, with BoltzTraP2's limit on the Fermi function's argument (fd._FD_XMAX) set to 60. For the second set, our script finds the mean squared velocity at each energy in bins of 0.005 meV, on up to eight randomly shifted k-meshes.", "BoltzTraP2 interpolated the bands from 496 k-points that symmetry leaves distinct, and misses further points near the edges by about 1 meV. The crystal's lattice planes lie up to 8.9 Å apart, so each k-point near a band edge was put on a line of 12 across the zone, at right angles to those planes. As a check, the sums were repeated with lines of half as many, and with a Fourier series that is smoother from one line to the next, each time with other random shifts. That changes the given tables of Seebeck coefficients and conductivities by 1% or less, with a coefficient's size taken as at least 86 μV/K and at most 500.", "A null Seebeck coefficient at one doping is where the Fermi level would lie over 0.5 eV beyond the gap, which wasn't calculated.", "The remaining notes are on the crystal's structure and ground state.", "The crystal lies 10 meV per atom above another structure of this formula, one built by analogy with a form of SrAs₂O₆, in space group P6_3/mcm."]}, "run_times": {"this_property": ["r²SCAN+SOC single point with band energies, 11 runs (18 atoms, 36 k-points): from 14 s (bands at 4 k-points) to 71 s (bands at 81 k-points) on 16 vCPUs, summing to 6.7 min.", "Gaussian-process model of a hybrid's correction to the bands, 3 runs: 1 to 2 s each on 4 vCPUs (AMD EPYC), summing to 5 s.", "HSE06+SOC single point with band energies, 2 runs (18 atoms, 15 k-points, light settings): 2.6 min (bands at 12 k-points) and 3.5 min (bands at 18 k-points) on 16 vCPUs (AMD EPYC).", "BoltzTraP2, band interpolation and Boltzmann transport, 3 runs (18 atoms, 10 bands): from 16 s to 19 s (both of those: 496 irreducible k-points) on 4 vCPUs (Intel Xeon), summing to 53 s.", "BoltzTraP2, band interpolation and search for valleys (18 atoms, 10 bands, 176 irreducible k-points): 3 s on 4 vCPUs (Intel Xeon).", "Together these used 3.5 vCPU-hours."]}}